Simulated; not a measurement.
{"formula": "YbPuO4", "space_group": "R-3m", "property": "electric field gradients and quadrupole couplings", "method": {"name": "r²SCAN+U (U = 1 eV on Pu)", "program": "dft", "known_error": "In our tests on 74 crystals, none a known magnet or with a U, 83 quadrupole couplings lay typically 10% from the measured ones, but small ones can be far off, and in four salts with nearly degenerate d orbitals Fe's Mössbauer splittings were mostly 1.6 to 3 times too large."}, "notes": ["The gradients are for atoms at rest. Vzz is the tensor's principal value of largest size. A coupling is the size of eQVzz/h, for the isotope's tabulated quadrupole moment Q (Stone, IAEA, INDC(NDS)-0833, 2021). A site's number counts its element's sites in the structure's order.", "Spin–orbit coupling is left out, which can move the gradients at and beside Yb and Pu. In our tests it moved some heavy elements' by next to nothing, and Bi's in Bi₂Se₃ by over half.", "The gradients are those of the magnetic state, whose order, uneven filling of the orbitals or slight distortion can give a site a gradient or an asymmetry that the structure's symmetry forbids. Where it makes a site's atoms differ, the largest is given. An NQR line leaves out the hyperfine field of that order, which would split it.", "The remaining notes are on the crystal's structure and ground state.", "r²SCAN binds trivalent Yb too weakly, by about 0.6 eV for each Yb atom beyond its usual error, and divalent YbCl₂ by 0.4, in our tests against measurement. It also puts Yb's filled 4f levels too high, which narrows the gap of a compound of divalent Yb or closes it.", "Beside the open 4f shell of trivalent Ce, Eu or Yb, the gap in r²SCAN+U usually opens at the 4f levels, and was 4 to 8 times too narrow in our tests on five oxides.", "With spin–orbit coupling a gap in r²SCAN+U is usually too narrow, so it needn't be nearer the real one than the gap without.", "r²SCAN+U can choose the wrong magnetic order, or give one to a crystal that really has none."], "caution": "The crystal's structure or ground state is in some doubt; see the notes after the results.", "values": {"sites": {"Yb": {"Vzz_1e21_V_per_m2": null}, "Pu": {"Vzz_1e21_V_per_m2": null}, "O1": {"Vzz_1e21_V_per_m2": -0.67, "asymmetry": 0.0, "Vzz_axis": "along c (towards a neighbouring Yb)", "isotope": "17O", "quadrupole_coupling_size_MHz": 0.415, "highest_NQR_line_MHz": 0.125}, "O2": {"Vzz_1e21_V_per_m2": 3.2, "asymmetry": 0.0, "Vzz_axis": "along c (towards a neighbouring Pu)", "isotope": "17O", "quadrupole_coupling_size_MHz": 1.98, "highest_NQR_line_MHz": 0.595}}}, "structure": {"cell": {"a": 3.82, "c": 17.567}, "sites": [["Yb", "3a", 0, 0, 0], ["Pu", "3b", 0, 0, 0.5], ["O", "6c", 0, 0, 0.1299], ["O", "6c", 0, 0, 0.3795]], "relaxed_in": "r²SCAN+U (U = 1 eV on Pu)", "starting_structure": "a calculated one from the Alexandria database"}, "ground_state": {"method": "r²SCAN+U", "program": "dft", "energy_above_hull_meV_per_atom": 0, "magnetic_order": "ferrimagnetic"}, "notes_on_the_results": {"notes": ["In 10²¹ V/m², Vzz comes out as −3.45 (asymmetry 0.00) at Yb and +8.05 (asymmetry 0.00) at Pu. That isn't given as a value, since the f shell may be partly filled, and this calculation can't be relied on for which of its orbitals are filled.", "By Löwdin's projections, O1's p orbital along the axis of Vzz holds 1.63 electrons, and the two across it 1.58 each on average; O2's p orbital along the axis of Vzz holds 1.52 electrons, and the two across it 1.65 each on average. These counts move charge from anions to cations, so they compare only between sites with like neighbours, and to about 0.03 electron. In our tests an imbalance of under 0.2 electron followed the gradient poorly.", "The remaining notes are on the crystal's structure and ground state.", "The ground state's moments on plutonium are the spins alone, without the orbital moments that spin–orbit coupling brings. The real moments on plutonium, and their order, may be quite different, or they may vanish.", "The electrons with a U may settle in several states, and this is the lowest that a search found in this cell."]}, "run_times": {"this_property": ["r²SCAN+U single point with electric field gradients (6 atoms, 500 k-points, spin-polarised): 51 s on 4 vCPUs (Intel Xeon).", "r²SCAN+U single point (6 atoms, 500 k-points, spin-polarised): 52 s on 4 vCPUs (Intel Xeon).", "Together these used 6.9 vCPU-minutes."]}}